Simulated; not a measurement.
{"formula": "Rb3SiS3", "space_group": "C2/m", "property": "effective masses", "method": {"name": "r²SCAN+rVV10 without spin–orbit coupling or phonons, as the bare bands' conductivity masses, averaged over each edge's carriers at 300 K", "program": "The DFT code and BoltzTraP2 26.3.1", "known_error": "In our tests against HSE06 with spin–orbit coupling, r²SCAN's mean masses were 8% off for the electrons of 12 semiconductors and 13% off for the holes of nine, which were mostly too light."}, "notes": ["A carrier's mass is the harmonic mean over directions.", "The distance to the next band is the least at one k-point, among the states within 0.1 eV of the edge.", "Coordinates of k are in the reciprocal axes of the conventional cell.", "The remaining notes are on the crystal's structure and ground state.", "The gap in r²SCAN+rVV10 is typically 20 to 30% too narrow, by our tests."], "structure": {"cell": {"a": 8.873, "b": 12.675, "c": 8.246, "beta": 115.83}, "sites": [["Rb", "4e", 0.25, 0.25, 0], ["Rb", "4h", 0, 0.171, 0.5], ["Rb", "4i", 0.2747, 0, 0.314], ["Si", "4i", 0.3873, 0, 0.8503], ["S", "4i", 0.1492, 0, 0.861], ["S", "8j", 0.0933, 0.3616, 0.2894]], "relaxed_in": "r²SCAN+rVV10", "starting_structure": "a calculated one, made by putting other elements into a structure from the Materials Project or the Crystallography Open Database and relaxing it with the learned potential PET-OMat"}, "values": {"electron_mass_mₑ": 0.62, "electron_masses_by_direction_mₑ": {"along b": 0.41, "at 8° from [10−1]": 0.47, "at 13° from [101]": 4.0}, "electron_density_of_states_mass_mₑ": 0.91, "effective_density_of_conduction_states_at_300_K_per_cm3": 2.2e+19, "conduction_bottom_at": "Γ", "distance_to_the_next_conduction_band_eV": 0.83, "hole_mass_mₑ": 2.0, "hole_masses_by_direction_mₑ": {"at 8° from the normal to the ab plane": 1.3, "along b": 1.9, "at 8° from a": 5.3}, "hole_density_of_states_mass_mₑ": 3.2, "effective_density_of_valence_states_at_300_K_per_cm3": 1.4e+20, "valence_top_at": "near k = (0.25, 1, −0.02)", "distance_to_the_next_valence_band_eV": 0.29}, "ground_state": {"method": "r²SCAN+rVV10", "program": "dft", "energy_above_hull_meV_per_atom": 0, "magnetic_order": "none"}, "run_times": {"this_property": ["r²SCAN+rVV10 single point with band energies, 6 runs (14 atoms, 3×3×3 k-mesh): from 7 s (bands at 44 k-points) to 20 s (bands at 320 k-points) on 16 vCPUs, summing to 73 s.", "r²SCAN+rVV10 single point with band energies (14 atoms, 3×3×3 k-mesh, bands at 1 k-point): 8 s on 4 vCPUs (AMD EPYC).", "BoltzTraP2, band interpolation and Boltzmann transport (14 atoms, 4 bands, 576 irreducible k-points): 15 s on 4 vCPUs (AMD EPYC).", "Together these used 21 vCPU-minutes."]}}